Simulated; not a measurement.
{"formula": "Tl3NpSn2S6", "space_group": "C2/m", "property": "magnetic ground state among collinear orders", "method": {"name": "r²SCAN+rVV10", "program": "dft", "known_error": "On compounds of Ce, Yb and the actinides in our tests, it told rightly whether a magnet has a net moment or is an antiferromagnet in 29 of 41, and gave moments to 30 of 43 that have no magnetic order."}, "notes": ["The moments are spins alone, and a site's is that within a sphere whose radius is about 0.4 of its atom's shortest bond.", "A label such as S1 counts that element's sites, in the structure's order.", "The values with spin–orbit coupling rest on a further run, with no atom moved and the spins started along c. All the others leave it out. A small change in an actinide's spin doesn't show that the coupling matters little.", "A partly filled 5f shell has several states in r²SCAN, and a calculation can end in one that is up to 0.1 eV per atom above the lowest, with another gap and another ranking of the magnetic orders.", "The moments on neptunium are the spins alone, without the orbital moment, which opposes the spin and is usually as large or larger. The real moments on neptunium, and their order, may be quite different, or they may vanish.", "r²SCAN+rVV10 can give a metal moments that are too large, or that the real one lacks, and can choose the wrong order."], "caution": "Some of these results are doubtful; see the notes after them.", "structure": {"cell": {"a": 7.053, "b": 12.173, "c": 7.638, "beta": 107.58}, "sites": [["Tl", "2a", 0, 0, 0], ["Tl", "4g", 0, 0.3303, 0], ["Np", "2d", 0, 0.5, 0.5], ["Sn", "4h", 0, 0.1666, 0.5], ["S", "4i", 0.2468, 0, 0.7038], ["S", "8j", 0.2263, 0.339, 0.6985]], "relaxed_in": "r²SCAN+rVV10", "starting_structure": "a calculated one from the Alexandria database"}, "values": {"magnetic_order": "antiferromagnetic", "kind_of_order_is_decided_in_this_method": true, "net_moment_μB_per_formula_unit": 0.0, "site_moments_μB": {"Np": [2.93, -2.93], "S1": [0.05, -0.05], "S2": [0.05, -0.05]}, "with_spin_orbit": {"sizes_of_spin_moments_μB": {"Np": 2.76}}, "without_it_on_the_same_k_points": {"sizes_of_spin_moments_μB": {"Np": 2.93}}, "list_of_orders": [{"order": "the ground state's order (spins opposed in half of the Np–Np pairs at 7.02 Å, all at 7.06 Å and none at 7.65 Å)", "energy_meV_per_magnetic_atom": -9.1}, {"order": "spins opposed in all of the Np–Np pairs at 7.02 Å, none at 7.06 Å and all at 7.65 Å", "energy_meV_per_magnetic_atom": -7.3}, {"order": "spins opposed in half of the Np–Np pairs at 7.02 Å, all at 7.06 Å and all at 7.65 Å", "energy_meV_per_magnetic_atom": -6.6}, {"order": "spins opposed in all of the Np–Np pairs at 7.02 Å, none at 7.06 Å and none at 7.65 Å", "energy_meV_per_magnetic_atom": -4.3}, {"order": "parallel spins", "energy_meV_per_magnetic_atom": 0}]}, "ground_state": {"method": "r²SCAN+rVV10", "program": "dft", "energy_above_hull_meV_per_atom": 44}, "notes_on_the_results": {"notes": ["By their coarse meshes of k-points, the list's energies can be several meV off.", "Spins are opposed in half of the Np–Np pairs at 7.03 Å and in all at 7.05 Å. The spins form alternating (110) layers, 5.9 Å apart. With its spins parallel, the net moment is 2.70 μB per formula unit, which counts the spin outside the spheres too.", "This is the lowest state found from seven collinear starts. The list's distances and energies, per Np, are from rougher runs with fewer k-points, on the structure relaxed from parallel spins. With the two compared states relaxed and with the full k-points, this state lies 6.8 meV per Np below parallel spins. The list leaves out further states, from 0.0 up.", "The ground state's Fermi level lies about 0.3 eV below a gap of about 0.6 eV, with 2 holes between them for every 24 atoms. r²SCAN puts the filled 5f levels of neptunium too high and the empty ones too low, which can close a gap."]}}